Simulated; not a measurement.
{"title": "The resistivity that dilute C adds to Nb", "method": "Plane-wave PAW DFT in our DFT code, at 570 eV with a Fermi–Dirac smearing of 0.1 eV. In a small cell of 64 sites, r²SCAN relaxed each defect from one or more shaken starts with no symmetry, and the lowest end was searched for lower electronic and magnetic states in each functional but LAK, which is run without spin, and only where r²SCAN finds no moment. A moment that gains under 0.01 eV is dropped. That form, and up to two within 0.2 eV of it, were then relaxed with their symmetry held in a large cell of 216 sites at the crystal's own lattice, which chose between them. The resistivity is that of a lone defect in the infinite metal, to all orders in the large cell's self-consistent potential (on 3×3×3 k-points), and is averaged over its equivalent sites and orientations. One at.% is one defect for each 100 of the crystal's atoms. At the Nb site, a separate search in that small cell began with the guest in holes beside the empty site. A few of its lowest new ends were further starts, and were ranked in the large cell too. One is taken if it's lower by about 0.02 eV or more. At the Nb site, that search had one more start, which was modelled on the lowest form of a wider search of ours, in which learned potentials proposed forms and VASP relaxed them. At the Nb site, a lower form of another sort, with the guest well off that site or a host atom off its own, is given separately, as a pair. Its gain is from the final runs, while the energies of the next lowest ends are the relaxations', so the two can differ. PBEsol, RPBE and LAK take the same structure, scaled to their own volume of the crystal. It's the cold, dilute limit, with no phonons, clusters or Kondo effect, and with no spin–orbit coupling unless that is named.", "our tests": "In our r²SCAN tests on about ten symmetric defects in six good metals, a denser mesh or a smearing of 0.04 eV changed the resistivity by at most 2%, and a cell of half the size by at most 4% (or 5% for one very weak scatterer). On 28 impurities' places, about twice as many fresh starts of the same kinds found nothing lower by more than about 0.01 eV, but other kinds of start often did. The functionals' spread is no bound on the error. Every guest between the sites also had a separate search, which began with it in a host atom's place. That found a lower form for about one in twelve, all in compounds, and their records give that form or tell of it. About half of all the guests between the sites also had a wider search in VASP, which led to a form lower than ours for about 4% of them, so some of the rest probably have one too. Where H, B, C, N, O, F, P, S, Cl or Ar stands for a host atom, it was also searched from farther off that site. That found a lower form or pair at about one site in five, as their records say. Other guests had that search only in a few roomy hosts. About 600 of the searched sites also had a wider search in VASP, which led to a still lower form or pair at about 4% of them, so some of the rest probably have one too.", "lab check": "This method passed its lab check on elemental metals. The main method differed from the measured residual resistivities of 67 solutes and vacancies, in 12 elemental metals, by 30% on average, where our limit for passing is 35%. The 6 vacancies were off by a factor of 1.6 on average (5 too high), and the 12 solutes in cobalt by a factor of 1.6 on average (11 too low). The worst was a magnetic solute, too low by a factor of 4.9 in r²SCAN, but within a quarter in three other functionals. The main method differed from 6 less certain values, among them Ru's only two, by a factor of 2.3 on average. We found no measurement for Rh, Ir or a compound.", "host": {"formula": "Nb", "structure": "bcc", "space group": "Im-3m (229)", "a, b and c in r²SCAN, Å": [3.304, 3.304, 3.304]}, "defects": [{"defect": "C between the sites", "the added resistivity in the dilute limit, in µΩ·cm per at.%, as a mean over directions": {"r²SCAN": 5.36, "PBEsol": 5.06, "RPBE": 5.24, "LAK": 5.85}, "the methods' range, as % of their mean": 15, "that resistivity from the small cell, in r²SCAN": {"relaxed": 5.14}, "the relaxed defect, in r²SCAN": {"nearest atoms' distances from it, Å (and those of their sites in the perfect crystal)": ["2 Nb at 2.07 (1.65)", "4 Nb at 2.23 (2.34)"], "largest move of a host atom, Å": 0.42, "swelling of the crystal at a fixed number of sites, Å³, from the stress": 8.4, "Bader charge, e": -1.88}, "search": {"starts": 4, "of which ended in this form": 4}}, {"defect": "C beside a vacancy on the Nb site", "the added resistivity in the dilute limit, in µΩ·cm per at.%, as a mean over directions": {"r²SCAN": 8.17, "PBEsol": 7.75, "RPBE": 8.06, "LAK": 8.91}, "the methods' range, as % of their mean": 14, "that resistivity from the small cell, in r²SCAN": {"relaxed": 8.21, "with the host's atoms left on their sites": 4.96}, "the relaxed defect, in r²SCAN": {"nearest atoms' distances from it, Å (and those of their sites in the perfect crystal)": ["4 Nb at 2.15 (2.34)", "1 Nb at 2.20 (1.78)"], "largest move of a host atom, Å": 0.42, "distance from the site's middle, Å": 1.53, "swelling of the crystal at a fixed number of sites, Å³, from the stress": -2.5, "Bader charge, e": -1.69}, "search": {"starts": 4, "of which ended in this form": 4}, "doubts": ["Some of these results are doubtful; see the notes after them."], "notes_on_the_results": {"doubts": ["In r²SCAN it's only metastable, since the same atoms are 0.50 eV lower as a pair: C in a hole 3.9 Å from a vacancy on the Nb site."]}}], "lower pairs": [{"defect": "C in a hole 3.9 Å from a vacancy on the Nb site", "the added resistivity in the dilute limit, in µΩ·cm per at.%, as a mean over directions": {"r²SCAN": 10.1, "PBEsol": 9.65, "RPBE": 10.0, "LAK": 11.0}, "the methods' range, as % of their mean": 13, "its energy less that of C beside a vacancy on the Nb site, which has the same atoms, eV": {"r²SCAN": -0.5, "PBEsol": -0.46, "RPBE": -0.42}, "that resistivity from the small cell, in r²SCAN": {"relaxed": 9.98, "with the host's atoms left on their sites": 5.56}, "the relaxed defect, in r²SCAN": {"nearest atoms' distances from it, Å (and those of their sites in the perfect crystal)": ["1 Nb at 2.09 (1.52)", "1 Nb at 2.12 (1.79)", "1 Nb at 2.19 (2.40)", "2 Nb at 2.23 (2.34)", "1 Nb at 2.24 (2.28)"], "largest move of a host atom, Å": 0.67, "distance from the site's middle, Å": 3.9, "swelling of the crystal at a fixed number of sites, Å³, from the stress": -2.1, "Bader charge, e": -1.86}, "search": {"starts": 5, "of which ended in this form": 1, "next lowest ends, in r²SCAN": [{"eV higher, in the large cell": 0.45, "nearest atoms": {"Nb": 5}, "shortest distance, Å": 2.15}]}, "doubts": ["Some of these results are doubtful; see the notes after them."], "notes_on_the_results": {"doubts": ["A host atom has moved 0.67 Å from its site, so the method is less reliable for it."]}}], "where it sits": {"about": "Each place's energy over the lowest one's, in eV, with any host atom that it replaces returned to the crystal. Vibrations are left out, and this doesn't say how much dissolves.", "between the sites": {"r²SCAN": 0.0, "PBEsol": 0.0, "RPBE": 0.0}, "beside a vacancy on the Nb site": {"r²SCAN": 2.92, "PBEsol": 2.88, "RPBE": 2.69}, "in a hole 3.9 Å from a vacancy on the Nb site": {"r²SCAN": 2.42, "PBEsol": 2.42, "RPBE": 2.27}}, "series": ["The resistivity of C between the sites in conductors for wiring", "The resistivity of foreign atoms between the sites of Nb", "The resistivity of C in place of an atom in conductors for wiring", "The resistivity of foreign atoms on the Nb site of Nb", "The resistivity of C paired with a vacancy or a displaced atom in conductors for wiring"], "structures, in r²SCAN": {"crystal": {"primitive vectors, Å": [[-1.6522, 1.6522, 1.6522], [1.6522, -1.6522, 1.6522], [1.6522, 1.6522, -1.6522]], "atoms, Å": ["Nb 0 0 0"], "supercell, in primitive vectors": [[6, 0, 0], [0, 6, 0], [0, 0, 6]]}, "C between the sites": {"place in the crystal, Å": [1.652, 1.652, 0.0], "nearest atoms, from there": ["C 0 0 0", "Nb 0 0 -2.071", "Nb 0 0 2.071", "Nb -1.577 -1.577 0", "Nb 1.577 -1.577 0", "Nb -1.577 1.577 0", "Nb 1.577 1.577 0", "Nb 0 -3.299 1.673", "Nb 3.299 0 -1.673", "Nb -3.299 0 -1.673", "Nb -3.299 0 1.673", "Nb 0 3.299 -1.673", "Nb 3.299 0 1.673", "Nb 0 3.299 1.673", "Nb 0 -3.299 -1.673", "Nb 1.699 1.699 -3.392", "Nb -1.699 1.699 -3.392", "Nb -1.699 -1.699 3.392", "Nb 1.699 -1.699 3.392", "Nb -1.699 1.699 3.392", "Nb 1.699 1.699 3.392", "Nb 1.699 -1.699 -3.392", "Nb -1.699 -1.699 -3.392"]}, "C beside a vacancy on the Nb site": {"place in the crystal, Å": [0.0, 0.0, 0.0], "nearest atoms, from there": ["C 0 1.528 0", "Nb 1.521 1.62 -1.521", "Nb -1.521 1.62 -1.521", "Nb -1.521 1.62 1.521", "Nb 1.521 1.62 1.521", "Nb -1.614 -1.624 1.614", "Nb 1.614 -1.624 1.614", "Nb 1.614 -1.624 -1.614", "Nb -1.614 -1.624 -1.614", "Nb 3.344 0.004 0", "Nb -3.344 0.004 0", "Nb 0 0.004 3.344", "Nb 0 -3.344 0", "Nb 0 0.004 -3.344", "Nb 0 3.728 0", "Nb -3.285 -0.037 3.285", "Nb 3.285 -0.037 3.285", "Nb 3.285 -0.037 -3.285", "Nb -3.285 -0.037 -3.285", "Nb 0 -3.285 3.287", "Nb 0 -3.285 -3.287", "Nb 3.287 -3.285 0", "Nb -3.287 -3.285 0", "Nb 0 3.32 -3.288", "Nb 3.288 3.32 0", "Nb -3.288 3.32 0", "Nb 0 3.32 3.288"]}, "C in a hole 3.9 Å from a vacancy on the Nb site": {"place of the site that lost its atom, Å": [0.0, 0.0, 0.0], "nearest atoms, from there": ["Nb -1.106 1.38 1.38", "Nb 1.565 -1.558 -1.558", "Nb 1.555 1.603 -1.541", "Nb 1.555 -1.541 1.603", "Nb -1.595 -1.552 -1.552", "Nb -1.617 -1.652 1.62", "Nb -1.617 1.62 -1.652", "Nb 1.778 1.637 1.637", "Nb -0.023 -3.334 0.025", "Nb -0.023 0.025 -3.334", "Nb 3.365 0.016 0.016", "Nb 0.066 3.405 -0.038", "Nb 0.066 -0.038 3.405", "Nb -3.425 0.04 0.04", "C -3.17 1.61 1.61", "Nb -3.275 0.032 3.187", "Nb -3.275 3.187 0.032", "Nb 0.003 -3.261 -3.261", "Nb 3.259 0.011 -3.264", "Nb 3.259 -3.264 0.011", "Nb 0.092 3.279 3.279", "Nb -3.309 -0.011 -3.273", "Nb -3.309 -3.273 -0.011", "Nb 0.003 -3.299 3.307", "Nb 0.003 3.307 -3.299", "Nb 3.331 3.325 -0.011", "Nb 3.331 -0.011 3.325", "Nb -3.211 3.16 3.16", "Nb -5.293 1.627 1.627"]}}, "run_times": ["r²SCAN relaxation of the perfect crystal in our DFT code (1 atoms): 4 s on 8 vCPUs (AMD EPYC).", "r²SCAN relaxations from several starts, without symmetry, in our DFT code, 3 runs (64 to 65 atoms): 901 to 1,589 s each on 16 vCPUs (AMD EPYC 9755, Intel Xeon, Intel Xeon 6975P-C).", "r²SCAN search for lower electronic states in our DFT code, 3 runs (64 to 65 atoms): 875 to 2,259 s each on 16 vCPUs (AMD EPYC 9755, Intel Xeon).", "PBEsol stresses of the perfect crystal, for its volume, in our DFT code (1 atoms): 7 s on 8 vCPUs (AMD EPYC).", "PBEsol search for lower electronic states in our DFT code, 3 runs (64 to 65 atoms): 285 to 598 s each on 16 vCPUs (Intel Xeon, Intel Xeon 6975P-C).", "RPBE stresses of the perfect crystal, for its volume, in our DFT code (1 atoms): 7 s on 8 vCPUs (AMD EPYC).", "RPBE search for lower electronic states in our DFT code, 3 runs (64 to 65 atoms): 206 to 1,424 s each on 16 vCPUs (AMD EPYC, AMD EPYC 9755, Intel Xeon).", "r²SCAN relaxation in our DFT code, 2 runs (216 to 217 atoms): 622 to 884 s each on 16 vCPUs (AMD EPYC, AMD EPYC 9755).", "r²SCAN residual resistivity in our DFT code, 7 runs (64 to 217 atoms): 76 to 1,907 s each on 16 vCPUs (AMD EPYC, AMD EPYC 9755, Intel Xeon, Intel Xeon 6975P-C).", "PBEsol residual resistivity in our DFT code, 2 runs (216 to 217 atoms): 819 to 1,285 s each on 16 vCPUs (Intel Xeon).", "RPBE residual resistivity in our DFT code, 2 runs (216 to 217 atoms): 784 to 790 s each on 16 vCPUs (Intel Xeon 6975P-C).", "LAK stresses of the perfect crystal, for its volume, in our DFT code (1 atoms): 10 s on 8 vCPUs (AMD EPYC).", "LAK residual resistivity in our DFT code, 2 runs (216 to 217 atoms): 605 to 1,003 s each on 16 vCPUs (AMD EPYC, AMD EPYC 9755).", "r²SCAN single point on the perfect supercell in our DFT code, 2 runs (64 to 216 atoms): 40 to 46 s each on 16 vCPUs (AMD EPYC, Intel Xeon).", "PBEsol single point on the perfect supercell in our DFT code (216 atoms): 44 s on 16 vCPUs (AMD EPYC).", "RPBE single point on the perfect supercell in our DFT code (216 atoms): 43 s on 16 vCPUs (AMD EPYC).", "r²SCAN stresses of the perfect crystal, for its volume, in our DFT code (1 atoms): 8 s on 8 vCPUs (AMD EPYC).", "r²SCAN relaxation in our DFT code, in which at least one calculation stopped for want of memory: 1,670 s on 16 vCPUs (AMD EPYC 9755).", "r²SCAN relaxation in our DFT code (216 atoms): 33 s on one H100.", "r²SCAN residual resistivity in our DFT code, in which at least one calculation stopped for want of memory: 1,626 s on 16 vCPUs (Intel Xeon).", "r²SCAN residual resistivity in our DFT code (216 atoms): 38 s on one H100.", "PBEsol residual resistivity in our DFT code, in which at least one calculation stopped for want of memory: 1,241 s on 16 vCPUs (AMD EPYC 9755).", "PBEsol residual resistivity in our DFT code (216 atoms): 41 s on one H100.", "RPBE residual resistivity in our DFT code, in which at least one calculation stopped for want of memory: 701 s on 16 vCPUs (AMD EPYC 9755).", "RPBE residual resistivity in our DFT code (216 atoms): 41 s on one H100.", "LAK residual resistivity in our DFT code, in which at least one calculation stopped for want of memory: 269 s on 16 vCPUs (AMD EPYC 9755).", "LAK residual resistivity in our DFT code (216 atoms): 41 s on one H100."]}